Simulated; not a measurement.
{"formula": "Ca2ZnSi2O7", "space_group": "P-42_1m", "property": "surface energy and band edges", "of": {"face": "(1 1 0)", "terminations": ["SiO, with 2 O at 0.63 Å beneath it as cut", "Ca, with 2 O at 0.57 Å beneath it as cut"]}, "method": {"name": "r²SCAN on a slab, with HSE06 for the band edges that are marked so", "program": "dft", "known_error": "In our tests on ten faces, ionisation energies were on average 0.4 eV off in HSE06 and 0.8 in r²SCAN, and up to 1.1 and 1.7 too low (MgO), and seven faces' affinities 0.3 and 0.4 eV off on average, and up to 0.9 and 1.2; the surface energy is untested."}, "notes": ["The band edges are the crystal's own, and leave out the face's states in the gap, which either side may hold.", "The cut isn't flat, but goes round some atoms.", "The cut breaks 12.7 Ca–O (2.39 to 2.71 Å), 3.6 Zn–O (1.93 Å) and 1.8 Si–O (1.66 Å) bonds per nm², for the two new faces together.", "The slab's two sides differ, so its energy and stress are their means, and any pair of numbers is in the order of the terminations.", "The slab is bare and stoichiometric. A learned potential (PET-OMat) chose its cut and starting positions, from which r²SCAN relaxed it, with its middle held. A reconstruction may have been missed.", "The remaining notes are on the crystal's structure and ground state.", "The gap in r²SCAN is typically 20 to 30% too narrow, by our tests."], "values": {"mean_surface_energy_J_per_m2": 1.23, "ionisation_energy_eV": [6.63, 6.23], "electron_affinity_eV": [1.9, 1.5], "ionisation_energy_hse06_eV": [7.43, 7.1], "electron_affinity_hse06_eV": [1.51, 1.18], "filled_surface_states_above_valence_top_eV": 0.43, "empty_surface_states_below_conduction_bottom_eV": 0.68, "mean_tensile_surface_stress_averaged_over_directions_N_per_m": -0.4, "outer_atoms_move_out_from_slab_middle_A": [{"Si": -0.22, "O": -0.16}, {"Ca": -0.49}]}, "structure": {"cell": {"a": 7.81, "c": 4.992}, "sites": [["Ca", "4e", 0.1681, 0.6681, 0.4967], ["Zn", "2a", 0, 0, 0], ["Si", "4e", 0.359, 0.859, 0.066], ["O", "2c", 0, 0.5, 0.8167], ["O", "4e", 0.3584, 0.8584, 0.746], ["O", "8f", 0.0823, 0.1852, 0.7796]], "relaxed_in": "r²SCAN", "starting_structure": "a measured one from the Crystallography Open Database", "slab": {"atoms": 72, "thickness_A": 16.6, "surface_cell": {"a": 4.99, "b": 11.04, "gamma": 90.0}}}, "ground_state": {"method": "r²SCAN", "program": "dft", "energy_above_hull_meV_per_atom": 8, "magnetic_order": "none"}, "notes_on_the_results": {"notes": ["Another cut of this face gives 1.25 J/m²."]}, "run_times": {"this_property": ["The learned potential PET-OMat, first guess at the structure, which DFT may not use (24 atoms): 8 s on 4 vCPUs (AMD EPYC).", "The learned potential PET-OMat, screening and relaxations of candidate slabs, 3 runs (at most 128 atoms): from 5.4 min (1 face) to 16 min (12 faces) on 16 vCPUs (AMD EPYC), summing to 27 min.", "r²SCAN relaxation in a fixed cell (72 atoms, 6 k-points, cell with vacuum, 6 steps): 1.9 min on 4 vCPUs (Intel Xeon 6975P-C).", "r²SCAN relaxation in a fixed cell, 7 runs (cell with vacuum): from 51 s (48 atoms, 8 k-points, 7 steps) to 2.3 min (120 atoms, 6 k-points, 8 steps) on 16 vCPUs (AMD EPYC), summing to 9.6 min.", "r²SCAN single point, 7 runs: from 14 s (24 atoms, 54 k-points) to 60 s (48 atoms, 30 k-points) on 4 vCPUs, summing to 4.8 min.", "r²SCAN single point, 10 runs (cell with vacuum): from 25 s (48 atoms, 15 k-points) to 89 s (144 atoms, 6 k-points) on 16 vCPUs (AMD EPYC), summing to 7.9 min.", "r²SCAN single point with band energies, 4 runs (cell with vacuum): from 80 s (72 atoms, 10 k-points, bands at 18 k-points) to 4.3 min (144 atoms, 6 k-points, bands at 12 k-points) on 16 vCPUs (AMD EPYC), summing to 11 min.", "r²SCAN single point with band energies, 2 runs (24 atoms, bands at 1 k-point): 10 s (16 k-points) and 17 s (45 k-points) on 4 vCPUs (AMD EPYC).", "HSE06 single point (24 atoms, 16 k-points): 24 s on 16 vCPUs (Intel Xeon).", "HSE06 single point, 3 runs (cell with vacuum): from 12 min (48 atoms, 6 k-points) to 2.0 h (72 atoms, 4 k-points) on 16 vCPUs (AMD EPYC), summing to 2.4 h.", "HSE06 single point (96 atoms, 4 k-points, cell with vacuum): 29 min on 32 vCPUs (AMD EPYC).", "Together these used 69 vCPU-hours.", "These runs were for 4 cuts of its faces together."]}}